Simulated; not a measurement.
{"formula": "Cs2AmCl4", "space_group": "I4/mmm", "property": "relaxed structure and formation energy", "method": {"name": "r²SCAN+rVV10", "program": "dft", "known_error": "On compounds of Pa to Cm in our tests, with or without rVV10, it missed over 50 measured formation enthalpies by 0.07 to 0.08 eV per atom and 147 volumes by 2.2% on average."}, "notes": ["DFT took every step of the relaxation. No distortion of lower symmetry was looked for, except any that an order of spins or orbitals brings, so the crystal may be unstable against one.", "The values with spin–orbit coupling rest on a further run, with no atom moved and the spins started along c. All the others leave it out. With Pa to Cm we haven't tested the coupling's effect on the formation energy against measurement, and it can differ much between functionals and between programs.", "The hull is built from a list of measured and predicted phases of these elements, in the same method. Most of those were relaxed by a learned potential and then loosely by DFT, which in a few left the potential's cell as it was.", "In our tests the cohesive energies of Th to Cm missed by up to 1 eV per atom.", "The density takes Am's mass number as 243.", "A label such as Cl1 counts that element's sites, in the structure's order.", "The formation energy is relative to bcc Cs, double hcp Am (antiferromagnetic in r²SCAN+rVV10, unlike the real metal) and Cl₂ molecules.", "Our list of phases has no other structure of this formula, so none was compared.", "Nearly all the compounds of Am from which the hull is built are copies of like elements' compounds, so a missing competing phase is likelier than usual.", "In our tests against measurement, r²SCAN bound trivalent americium too weakly, by about 0.8 eV for each Am atom, and tetravalent by 0.4. So it can make americium divalent where it really isn't.", "Americium has no stable isotope, so this crystal is radioactive.", "Its two gaps alone don't show whether spin–orbit coupling has inverted the bands.", "With spin–orbit coupling a gap in r²SCAN+rVV10 is usually too narrow, unless the bands are inverted, so it needn't be nearer the real one than the gap without.", "r²SCAN+rVV10 can choose the wrong magnetic order, or give one to a crystal that really has none."], "caution": "Some of these results are doubtful; see the notes after them.", "structure": {"cell": {"a": 5.547, "c": 17.234}, "sites": [["Cs", "4e", 0, 0, 0.3595], ["Am", "2a", 0, 0, 0], ["Cl", "4c", 0, 0.5, 0], ["Cl", "4e", 0, 0, 0.1643]], "relaxed_in": "r²SCAN+rVV10", "before_relaxation": {"source": "a calculated one, made by putting other elements into a structure from the Materials Project or the Crystallography Open Database, with its cell estimated from like compounds, by learned potentials and a fit to DFT's volumes", "space_group": "I4/mmm", "cell": {"a": 5.586, "c": 17.543}, "sites": [["Cs", "4e", 0, 0, 0.3579], ["Am", "2a", 0, 0, 0], ["Cl", "4c", 0, 0.5, 0], ["Cl", "4e", 0, 0, 0.1629]]}}, "values": {"formation_energy_eV_per_atom": -2.409, "energy_above_hull_meV_per_atom": 39, "cohesive_energy_eV_per_atom": 3.76, "band_gap_eV": 0.84, "gap_is_direct": true, "least_direct_gap_eV": 0.84, "density_g_per_cm3": 4.07, "volume_Å3_per_atom": 37.88, "magnetic_order": "ferromagnetic", "kind_of_order_is_decided_in_this_method": false, "net_moment_μB_per_formula_unit": 7.0, "formation_energy_with_spin_orbit_eV_per_atom": -2.378, "band_gap_with_spin_orbit_eV": 0.17, "dimensions_of_bonding": 3, "is_polar": false, "nearest_neighbours_Å": {"Am–Cl": 2.77, "Cs–Cl": 3.36}, "neighbours": {"Cs": "9 Cl (1 at 3.36, 4 at 3.68 and 4 at 3.94 Å)", "Am": "6 Cl (4 at 2.77 and 2 at 2.83 Å) [AmCl₆ octahedron]", "Cl1": "2 Am at 2.77 Å (180° apart) and 4 Cs at 3.68 Å", "Cl2": "1 Am at 2.83 Å and 5 Cs (1 at 3.36 and 4 at 3.94 Å)"}, "lowest_mixture_of_other_formulas": [{"formula": "CsCl", "space_group": "Pm-3m", "share_of_atoms": 0.571, "formation_energy_eV_per_atom": -2.341, "structure_is_from": "the Materials Project"}, {"formula": "AmCl2", "space_group": "Pnma", "share_of_atoms": 0.429, "formation_energy_eV_per_atom": -2.59, "structure_is_by_analogy": true}], "energy_above_that_mixture_meV_per_atom": 39}, "notes_on_the_results": {"notes": ["Through its 6 Cl, Am shares corners with 4 Am (Am–Cl–Am 180°). That count leaves out Cs.", "The relaxed crystal is itself among the listed phases, one built by analogy with a form of Cs₂CaCl₄.", "The magnetic order is undecided, since the lowest states are too close to rank with confidence.", "The band gap is direct, at Γ. Both edges of the gap belong to the majority spin. r²SCAN puts the filled 5f levels of americium too high and the empty ones too low, so the real gap may be much wider than r²SCAN's, as it was by 1.5 to 2 eV in our tests of three dioxides."]}, "run_times": {"relaxation_and_ground_state": ["r²SCAN+rVV10 single point, 8 runs (spin-polarised): from 28 s (7 atoms, 72 k-points, light settings) to 94 s (7 atoms, 256 k-points) on 4 vCPUs (Intel Xeon), summing to 6.4 min.", "r²SCAN+rVV10 single point, 2 runs (spin-polarised, light settings): 17 s (14 atoms, 36 k-points) and 87 s (28 atoms, 64 k-points) on 16 vCPUs (Intel Xeon).", "r²SCAN+rVV10 relaxation, 4 runs (spin-polarised): from 26 s (7 atoms, 200 k-points, 2 steps) to 70 s (7 atoms, 64 k-points, 7 steps) on 16 vCPUs, summing to 3.3 min.", "r²SCAN+rVV10 single point with band energies (7 atoms, 200 k-points, bands at 54 k-points, spin-polarised): 35 s on 16 vCPUs (Intel Xeon).", "r²SCAN+rVV10 single point with band energies, 2 runs (7 atoms, spin-polarised): 51 s (75 k-points, bands at 7 k-points) and 97 s (200 k-points, bands at 3 k-points) on 4 vCPUs (Intel Xeon).", "r²SCAN+rVV10+SOC single point with band energies, 2 runs (7 atoms, 75 k-points): 60 s (bands at 7 k-points) and 1.7 min (with a search for the band edges over many further k-points) on 16 vCPUs (Intel Xeon).", "Together these used 2.8 vCPU-hours."]}}